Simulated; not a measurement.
{"material": "amorphous W₇₀Al₃₀", "nominal_atomic_percent": {"Al": 30.0, "W": 70.0}, "how_its_cells_were_made": "The learned potential PET-MAD-S 1.6 cooled 6 melts of about 100 atoms (starting temperature 3200 to 3400 K) at 35 to 320 K/ps, with its pressure corrected to DFT's, to 45% of their starting temperature, and then to 300 K in a few ps. VASP, in r²SCAN at one k-point, without spin, then relaxed each glass's atoms and volume at 0 K. So fast a quench leaves more disorder than a real glass has, and the composition may really crystallise or unmix.", "cells": 4, "density": {"method": "The volume that VASP's r²SCAN gave after the learned potential's quench.", "known_error": "Against 31 measured amorphous metals it was 3% high on average, and its root-mean-square error in a change was 9%.", "g_per_cm3": 14.3}, "resistivity": {"method": "Calculated by the Kubo–Greenwood formula, in r²SCAN without spin, by our plane-wave PAW DFT code, at 500 eV on a shifted 3×3×3 mesh. The formula's delta function is broadened to a half-width of 0.1 eV at 1/e of its height. The cells' conductivities are averaged over the axes and then over the cells. The structure is VASP's relaxed one, with no thermal motion, so the temperature enters only by the Fermi function. Spin–orbit coupling, localisation beyond the cell, and a real sample's impurities, voids and surfaces are left out.", "known_error": "It narrowly missed our bar on 93 measured amorphous metals with under 40% of Mn, Fe and Co. It was about 10% low on average, and the root-mean-square error of the logarithm was 26% (32% among films), against 53% for one constant. By a split made afterwards, the 71 that are based on transition metals give 21% against 28%, with 83% of clearly different pairs in the right order, where our bar is 85%. All ten that measure over 300 µΩ cm came out at 0.4 to 0.7 of that. Only one of the 93 held nitrogen, and none was a boride or phosphide of an early transition metal.", "numerical_tests": "In tests on other cells, a 4×4×4 mesh moved seven resistivities by −2 to +7%. In PBEsol, 200 atoms moved three glasses' by about 1%, and raised a better conductor's by 19%. Our own sum on VASP's matrix elements agreed within 3% in three cells, in r²SCAN and PBEsol.", "cautions": ["Some of these results are doubtful; see the notes after them."], "at_300_k_microohm_cm": 190.0, "its_standard_error_over_the_cells": 5.0, "by_cell_microohm_cm": {"1": 190.0, "2": 186.0, "3": 203.0, "4": 182.0}, "at_other_broadenings_microohm_cm": {"0.05 eV": 198.0, "0.2 eV": 179.0, "0.4 eV": 165.0}, "notes_on_the_results": {"cautions": ["In cell 1, Bragg reflections are stronger than in most of our glasses, and such partial order can lower the resistivity.", "In cells 1, 2, 3 and 4, the program found no broadening at which the conductivity is level at 300 K.", "Among the checked alloys that were calculated at 100 to 200 µΩ cm, one constant did as well as this method (22%), so a small difference from another such alloy may not be real."]}}, "thermal_conductivity": {"method": "The electrons' part is from the same Kubo–Greenwood sums, in r²SCAN without spin, by our plane-wave PAW DFT code. The vibrations' part is by the harmonic theory of Allen and Feldman, in r²SCAN without spin, by our plane-wave PAW DFT code. That relaxed the atoms of cells 1 and 2 again, and found the force constants by perturbation theory, at 500 eV and Γ with the levels smeared by 0.2 eV. They were interpolated to 4×4×4 wavevectors, and the theory's delta function was given a standard deviation of 0.51 meV. The structure is frozen at every temperature. Anharmonicity and the long free paths of sound waves are left out.", "known_error": "It failed our check on 17 totals from laboratories, with a root-mean-square error of the logarithm of 44%, against 42% for a guess from one resistivity for all. Without one paper's three Fe–Sn films, whose values are indirect, those are 27 and 39%. By a split made afterwards, the seven non-magnetic ones, all bulk glasses of Zr or Pd, give 9 and 15%, but are too few to judge by. The electrons' part has the resistivity's error. In five non-magnetic glasses the vibrations' part was 0.4 to 0.8 of what the measured total leaves after the Wiedemann–Franz law. Only room temperature was compared.", "total_at_300_k_w_per_m_k": 4.46, "electrons_part_at_300_k_w_per_m_k": 4.0, "their_lorenz_number_v2_per_k2": 2.54e-08, "vibrations_part_at_300_k_w_per_m_k": 0.46, "total_by_temperature_w_per_m_k": {"100 K": 1.65, "150 K": 2.36, "200 K": 3.05, "250 K": 3.76, "300 K": 4.46, "400 K": 5.89, "500 K": 7.34, "600 K": 8.82}}, "thermopower": {"method": "The same Kubo–Greenwood sums, in r²SCAN without spin, by our plane-wave PAW DFT code.", "known_error": "It isn't converged in the mesh or the broadening, and halving or doubling that flipped its sign in about a third of 270 alloys. In three papers' nine glasses, eight of them based on Ca or Ga, its sign was right, and its root-mean-square error was 4 µV/K, against 6 for guessing zero. It didn't follow their changes with composition.", "at_300_k_microvolt_per_k": 2.2, "its_standard_error_over_the_cells": 2.0, "at_other_broadenings_microvolt_per_k": {"0.05 eV": 1.7, "0.2 eV": 0.4}}, "density_of_states": {"method": "Our sums over the same levels, in r²SCAN without spin, by our plane-wave PAW DFT code, each broadened by exp(−x²/s²) with s = 0.15 eV, and counting both spins.", "known_error": "It wasn't checked against measurements. A measured Sommerfeld coefficient is larger than the bare one, by the electrons' coupling to vibrations and spins.", "at_the_fermi_level_per_ev_and_atom": 0.52, "bare_sommerfeld_coefficient_mj_per_k2_and_mole_of_atoms": 1.2, "by_depth_below_the_fermi_level_per_ev_and_atom": {"0.5 eV": 0.61, "1 eV": 0.73, "1.5 eV": 0.86, "2 eV": 0.94, "2.5 eV": 1.03, "3 eV": 1.02, "3.5 eV": 0.86, "4 eV": 0.66, "4.5 eV": 0.58, "5 eV": 0.58, "5.5 eV": 0.48, "6 eV": 0.36, "6.5 eV": 0.27, "7 eV": 0.22, "7.5 eV": 0.21, "8 eV": 0.14}}, "thermodynamics": {"method": "Our harmonic sums over the modes of cells 1 and 2, in r²SCAN without spin, by our plane-wave PAW DFT code, at constant volume and with no part for electrons or spins.", "known_error": "They weren't checked against measurements. They leave out anharmonicity, expansion, the glass transition and the configurational entropy.", "heat_capacity_j_per_g_k": {"100 K": 0.11, "150 K": 0.139, "200 K": 0.154, "250 K": 0.163, "300 K": 0.168, "400 K": 0.174, "500 K": 0.177, "600 K": 0.179}, "vibrational_entropy_at_300_k_j_per_k_and_mole_of_atoms": 33.1, "zero_point_energy_mev_per_atom": 34.3}, "notes_on_the_results": {"remarks": ["2 of the 6 melts showed Bragg peaks at first, and ended amorphous only when cooled again, faster.", "2 of the 6 melts ended with crystallites or stacked layers, and are left out."]}, "run_times": ["r²SCAN ground state and Kubo–Greenwood sums in our DFT code, 4 runs (100 atoms): 165 to 206 s each on 16 vCPUs (AMD EPYC).", "r²SCAN relaxation, perturbation theory and Allen–Feldman sums in our DFT code, 2 runs (100 atoms): 604 to 689 s each on 16 vCPUs (AMD EPYC)."]}